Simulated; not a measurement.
{"formula": "TaMoNi14", "space_group": "P4/mmm", "property": "relaxed structure and formation energy", "method": {"name": "r²SCAN", "program": "dft", "known_error": "On magnetic metals in our tests, it missed measured formation enthalpies by 0.08 eV per atom and volumes by 2% on average. Its competing phases and elements may have used any of our builds. Put on one zero, their energies agreed within 0.13 meV per atom in nine of ten, but about one magnetic run in fifty ended in another state."}, "notes": ["A learned potential took the relaxation's first steps, and DFT finished it. No distortion of lower symmetry was looked for, except any that an order of spins or orbitals brings, so the crystal may be unstable against one.", "The values with spin–orbit coupling rest on a further run, with no atom moved and the spins started along c. All the others leave it out.", "The hull is built from a list of measured and predicted phases of these elements, in the same method. Most of those were relaxed by a learned potential and then loosely by DFT, which in a few left the potential's cell as it was.", "In our tests the cohesive energies of 22 transition metals missed by 0.4 eV per atom on average, and a compound carries its elements' errors in proportion.", "The states at the Fermi level are averaged over about 0.1 eV.", "A label such as Ni1 counts that element's sites, in the structure's order.", "The formation energy is relative to bcc Ta, bcc Mo and ferromagnetic fcc Ni.", "Our list of phases has no other structure of this formula, so none was compared.", "r²SCAN can give a metal moments that are too large, or that the real one lacks, and can choose the wrong order."], "caution": "Some of these results are doubtful; see the notes after them.", "values": {"formation_energy_eV_per_atom": -0.06, "energy_above_hull_meV_per_atom": 39, "cohesive_energy_eV_per_atom": 4.98, "band_gap_eV": 0.0, "states_at_fermi_level_per_eV_per_atom": 0.99, "unenhanced_sommerfeld_coefficient_mJ_per_K2_per_mol_of_atoms": 2.33, "density_g_per_cm3": 10.22, "volume_Å3_per_atom": 11.15, "magnetic_order": "ferromagnetic", "kind_of_order_is_decided_in_this_method": false, "net_moment_μB_per_formula_unit": 4.03, "formation_energy_with_spin_orbit_eV_per_atom": -0.062, "band_gap_with_spin_orbit_eV": 0.0, "states_at_fermi_level_with_spin_orbit_per_eV_per_atom": 0.97, "dimensions_of_bonding": 3, "is_polar": false, "nearest_neighbours_Å": {"Ni–Ni": 2.46, "Mo–Ni": 2.52, "Ta–Ni": 2.52}, "neighbours": {"Ta": "12 Ni (4 at 2.52 and 8 at 2.54 Å) [cuboctahedron]", "Mo": "12 Ni at 2.52 Å [cuboctahedron]", "Ni1, Ni2 and Ni3": "12 Ni at 2.46 to 2.52 Å [cuboctahedron]", "Ni4": "2 Ta at 2.52 Å, 2 Mo at 2.52 Å and 8 Ni at 2.53 Å [cuboctahedron]", "Ni5": "10 Ni at 2.46 to 2.54 Å, 1 Mo at 2.52 Å and 1 Ta at 2.54 Å [cuboctahedron]"}, "shortest_distances_of_other_pairs_Å": {"Ta–Mo": 3.57}, "lowest_mixture_of_other_formulas": [{"formula": "TaMoNi6", "space_group": "Pmm2", "share_of_atoms": 0.5, "formation_energy_eV_per_atom": -0.198, "structure_is_from": "the Materials Project"}, {"formula": "Ni", "share_of_atoms": 0.5}], "energy_above_that_mixture_meV_per_atom": 39}, "structure": {"cell": {"a": 5.05, "c": 6.998}, "sites": [["Ta", "1a", 0, 0, 0], ["Mo", "1c", 0.5, 0.5, 0], ["Ni", "1b", 0, 0, 0.5], ["Ni", "1d", 0.5, 0.5, 0.5], ["Ni", "2e", 0, 0.5, 0.5], ["Ni", "2f", 0, 0.5, 0], ["Ni", "8r", 0.2518, 0.2518, 0.2562]], "relaxed_in": "r²SCAN", "before_relaxation": {"source": "a calculated one from the Alexandria database", "space_group": "P4/mmm", "cell": {"a": 5.102, "c": 7.088}, "sites": [["Ta", "1a", 0, 0, 0], ["Mo", "1c", 0.5, 0.5, 0], ["Ni", "1b", 0, 0, 0.5], ["Ni", "1d", 0.5, 0.5, 0.5], ["Ni", "2e", 0, 0.5, 0.5], ["Ni", "2f", 0, 0.5, 0], ["Ni", "8r", 0.2518, 0.2518, 0.255]]}}, "notes_on_the_results": {"notes": ["The magnetic order is undecided, since the lowest states are too close to rank with confidence."]}, "run_times": {"relaxation_and_ground_state": ["The learned potential PET-OMat, first guess at the structure, which DFT may not use (16 atoms): 8 s on 4 vCPUs (AMD EPYC).", "r²SCAN single point, 9 runs (16 atoms): from 8 s (245 k-points, light settings) to 56 s (64 k-points, spin-polarised) on 4 vCPUs, summing to 4.1 min.", "r²SCAN single point, 14 runs (spin-polarised): from 8 s (16 atoms, 245 k-points, light settings) to 11 min (32 atoms, 600 k-points) on 16 vCPUs, summing to 23 min.", "r²SCAN relaxation, 3 runs (spin-polarised, 5 steps): from 26 s (16 atoms, 216 k-points) to 9.2 min (32 atoms, 600 k-points) on 16 vCPUs, summing to 11 min.", "r²SCAN single point (16 atoms, 245 k-points, spin-polarised, light settings): 3.8 min on 4 vCPUs (Intel Xeon).", "r²SCAN single point with band energies (16 atoms, 1,200 k-points, bands at 138 k-points, spin-polarised): 72 s on 16 vCPUs (Intel Xeon).", "r²SCAN single point with density of states (16 atoms, 108 k-points, 864-point k-mesh for the density of states, spin-polarised): 19 s on 16 vCPUs (AMD EPYC).", "r²SCAN+SOC single point with density of states (16 atoms, 108 k-points, 864-point k-mesh for the density of states): 3.5 min on 16 vCPUs (AMD EPYC).", "Together these used 11 vCPU-hours."]}}